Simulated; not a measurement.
{"property": "binding of a point defect to a dislocation", "host": "GaSb", "host_structure": "zinc-blende", "dislocation": "30° Shockley partial", "burgers_vector": "1/6⟨112⟩, 2.50 Å long", "line": "⟨110⟩", "glide_plane": "{111}", "core": "Sb core", "form": "glide set, with its core atoms paired along the line", "defect": "S in place of Sb", "series": ["Substitutes for Sb, and its vacancy, at the 30° Shockley partial (Sb core) in GaSb, by defect", "S in place of Sb at the dislocations of GaSb, by dislocation"], "definition": "The defect's energy in the perfect crystal less that at its best place found at the core, each over the same cell without it, so that a positive value means attraction. The defect is defined by the atoms added and removed, and may take any shape. The main value has the Fermi level at the middle of each method's own gap, and on each side the charge that HSE06 makes stable there, among those found. The cores' own bands keep their filling.", "cell": "A periodic cell of 576 atoms, 17.3 Å long along the line, has two straight dislocations of opposite sign, joined by a ribbon of intrinsic stacking fault. Each lies 21 Å from the nearest other, and the cell was strained to cancel its mean stress, except along the line. The two cores are chemically unlike, and can carry opposite charges, which shifts each one's electrostatic potential. One dislocation takes the defect.", "method": "Plane-wave PAW DFT in our DFT code, at 0 K, with no vibrations or spin–orbit coupling. Every run has a cutoff of 330 eV (the middle of its fade, and below the program's default for many elements), with our DFT code's larger frozen core for Sb, and Gaussian smearing of 0.01 eV. r²SCAN relaxed the structures, at its own lattice. The values in HSE06 and a dielectric-dependent r²SCAN hybrid (6.4% exact exchange, which is 1/ε∞ in r²SCAN) are single points on those. Each supercell's energy follows our DFT code's search for lower electronic states, magnetic ones included. The reference is a perfect supercell of 576 atoms with the same length along the line. Forces are under 0.02 eV/Å, at the k-point (¼, ¼, ¼). Charged cells have Kumagai and Oba's correction, with r²SCAN's static permittivity (a mean of 16.8), and the two cells are aligned by the potential at the atoms farthest from the cores. A charge counts only where our own test finds its carriers bound to the defect, and not spread through the cell or along a core. A carrier that only a hybrid's own relaxation would trap is missed.", "search": "At the core the learned potential PET-MAD made 64 relaxations, from unlike sites and from random leaps. At each charge of the main search another learned potential relaxed 44 starts. DFT relaxed 19 structures: the lowest of those and some sites picked for their strain or bonding, and at other charges its own lowest and some with a bond opened. The perfect crystal was searched likewise, with 5 in DFT.", "known_errors": "This kind of calculation missed its small check against measurements. In Si, r²SCAN binds neutral O 44% and neutral B 90% more strongly than measured, and neutral Au 53% more weakly, though measurements average over sites. A weaker check of sites, mostly against images of nitride alloys, passed with 9 of 10: in eight cases in GaN, AlN and diamond (four from one experiment) r²SCAN puts the solute on the observed side of the core, as its size alone would, and in GaN it picks the dislocation that gathers more Al, but not the one that gathers more Mg. Binding energies in other hosts, and the charge levels, are unchecked. In 15 repeats, a cell with 1.8 times the atoms changed r²SCAN's binding by 0.025 eV (3%) on average, and by up to 0.08 eV (20%) for a charged dopant in GaAs. In 5, a longer line changed it by 0.016 eV (1%) on average. In 29 random cases, two searches from different seeds, one twice as wide and neither with exchanges of atoms, gave main values within 0.05 eV in 25. For a vacancy and an interstitial in SiC they differed by 0.6 and 0.7 eV (19 and 66%). In 6 cases the energy at some charge differed by over 0.1 eV, so the other charges and the levels are less sure. On 67 bindings in 14 semiconductors, r²SCAN in VASP differed by 0.024 eV (2%) on average, and at most by 0.18 eV (43%), for Cu in InP. That leaves out five in which VASP ended in another spin state, and those in which it gave no value. In 58 tests of r²SCAN, PBEsol and RPBE on small cells, these settings gave forces within 0.5% of those at 600 eV with the default cores.", "doubts": ["A charged defect's binding here includes the electrostatic potential of a charged line, which depends on the distance to the other core, and in a real crystal on its screening.", "Some of these results are doubtful; see the notes after them."], "charge": {"at_the_core": -1, "in_the_perfect_crystal": 1}, "binding_energy_eV": {"r²SCAN": 0.95, "HSE06": 0.92, "dielectric-dependent r²SCAN hybrid": 1.0}, "agreement": "All find attraction. They span 0.08 eV, or 8% of their mean size.", "by_charge": {"+1": {"r²SCAN at the core": "4 Ga at 2.45–2.54 Å, 0.0 μB, and metastable, as freeing carriers to a band gains 0.27 eV", "r²SCAN in the perfect crystal": "4 Ga at 2.54–2.55 Å, 0.0 μB"}, "0": {"r²SCAN at the core": "leaves holes in a band", "r²SCAN in the perfect crystal": "leaves electrons in a band"}, "−1": {"r²SCAN at the core": "3 Ga at 2.36–2.38 Å, 0.0 μB", "r²SCAN in the perfect crystal": "3 Ga at 2.40–2.41 Å, 0.0 μB, and metastable, as freeing carriers to a band gains 0.87 eV"}, "−3": {"r²SCAN at the core": "3 Ga at 2.36–2.45 Å, 0.0 μB, but not stable while the clean core is neutral, so the core itself may hold these carriers", "r²SCAN in the perfect crystal": "not calculated"}}, "charge_levels": {"about": "Transitions between the charges that count, in eV above the perfect crystal's valence edge, so with no shallow, hydrogen-like ones. HSE06 has only the charges that r²SCAN makes stable, or nearly so, in or near its gap, at the core or in the crystal. The core's are given only within the window in which the clean core stays neutral, as judged by the clean array's bands and by opening a bond to trap two carriers.", "r²SCAN": {"crystal's_gap": 0.42, "in_the_perfect_crystal": "none found", "window": [0.09, 0.36], "at_the_core": "none found", "binding_eV_with_the_Fermi_level_at_the_window's_ends": [0.71, 1.25]}, "HSE06": {"crystal's_gap": 0.78, "in_the_perfect_crystal": "none found", "window": [0.1, 0.65], "at_the_core": "none found", "binding_eV_with_the_Fermi_level_at_the_window's_ends": [0.34, 1.44]}}, "by_place": {"about": "r²SCAN's binding at each unlike place that it relaxed, with the charge +1 there and in the perfect crystal. It leaves out 5 where the defect didn't hold that charge or the other dislocation changed, which may be lower.", "columns": ["x from the core's middle (Å)", "y", "the clean site's volume (% over the crystal's)", "nearest atoms", "binding (eV)"], "rows": [[1.1, -4.7, -4.3, "4 Ga at 2.45–2.54 Å", 0.26], [10.6, 9.7, 0.1, "4 Ga at 2.53–2.57 Å", -0.01, "between the dislocations"]]}, "structures_in_r²SCAN": {"about": "Of the main states. Atoms are given in Å from the guest, with z along the line, and at the core y normal to {111}. The crystal's nearest neighbours are 2.66 Å apart. A Löwdin charge depends on its basis, and suits only a comparison of the two places.", "clean_core": {"period_ang": 8.67, "in_8.67_ang_of_line": {"rings_of_3_4_5_or_7_atoms": {"5": 3}, "atoms_without_their_four_usual_neighbours": {"Sb bonded to 3 Ga and 1 Sb": 2}}, "shortest_and_longest_bonds_ang": {"Ga–Sb": [2.61, 2.76], "Sb–Sb": [2.93, 2.93]}, "least_and_greatest_bond_angle_deg": [92, 123]}, "at_the_core": {"ang_from_the_core's_middle": 1.2, "side": "the extra half-plane's (compressed)", "clean_site's_Voronoi_volume_percent_over_the_crystal's": 8.7, "clean_site's_neighbours": {"Ga": 3, "Sb": 1}, "electron's_potential_energy_at_the_clean_site_over_the_far_atoms'_eV": -0.37, "nearest_atoms": "3 Ga at 2.36–2.38 Å", "ang_off_its_site": 0.69, "host_atoms_that_moved_over_0.3_bonds": 1, "Lowdin_charge_e": -0.22, "moment_added_to_the_cell_muB": 0.0, "charge_correction_eV": 0.04, "atoms": ["S 0.00 0.00 0.00", "Ga -0.01 -2.36 0.01", "Ga 2.12 1.02 -0.37", "Ga -2.10 1.05 0.41", "Sb -3.43 0.20 -1.78", "Sb 3.43 0.20 1.84", "Sb 1.19 -3.27 -2.21", "Sb 1.19 -3.29 2.18", "Sb -2.47 -3.32 0.22", "Sb -1.86 3.70 0.86", "Sb 1.95 3.66 -0.86", "Sb -3.42 0.21 2.58", "Sb 3.47 0.21 -2.54", "Ga -2.12 1.09 -3.92", "Ga 2.22 1.08 4.07"]}, "in_the_perfect_crystal": {"nearest_atoms": "4 Ga at 2.54–2.55 Å", "ang_off_its_site": 0.0, "host_atoms_that_moved_over_0.3_bonds": 0, "Lowdin_charge_e": -0.11, "moment_added_to_the_cell_muB": 0.0, "charge_correction_eV": 0.05, "atoms": ["S 0.00 0.00 0.00", "Ga 2.40 0.85 0.00", "Ga 0.00 -2.54 0.00", "Ga -1.20 0.85 -2.08", "Ga -1.20 0.85 2.09", "Sb -1.22 3.51 -2.13", "Sb -1.22 3.51 2.13", "Sb -3.72 -0.02 -2.13", "Sb -3.72 -0.02 2.13", "Sb 1.25 -3.49 2.16", "Sb -2.49 -3.49 0.00", "Sb 2.46 3.51 0.00", "Sb 3.71 -0.01 2.16", "Sb 1.25 -3.49 -2.16", "Sb 3.71 -0.01 -2.16", "Sb 0.02 -0.01 -4.30", "Sb 0.02 -0.01 4.30"]}}, "notes_on_the_results": {"doubts": ["Our DFT code warned of gap_may_close in HSE06 and the dielectric-dependent r²SCAN hybrid."]}, "run_times": ["r²SCAN relaxation of the host alone in the dipole's cell, with a search for lower electronic states, in our DFT code (576 atoms): 65 s on one H100.", "a search of a defect's sites and shapes, with the learned potential PET-MAD, 2 runs (576 atoms): 202 to 209 s each on 16 vCPUs (AMD EPYC).", "r²SCAN relaxation of the defect in the dipole's cell, with a search for lower electronic states, in our DFT code, 19 runs (576 atoms): 60 to 132 s each on one H100.", "relaxations with a learned potential, and not DFT, 7 runs (576 atoms): 4 to 9 s each on one shared H100.", "r²SCAN relaxation of the host after the guest has left, in the dipole's cell, with a search for lower electronic states, in our DFT code, 4 runs (576 atoms): 71 to 84 s each on one H100.", "HSE06 single point of the defect in the dipole's cell, with a search for lower electronic states, in our DFT code, 2 runs (576 atoms): 144 to 148 s each on one H100.", "HSE06 single point of the host alone in the dipole's cell, with a search for lower electronic states, in our DFT code (576 atoms): 136 s on one H100.", "r²SCAN relaxation of carriers that the clean core traps, in the dipole's cell, with a search for lower electronic states, in our DFT code, 2 runs (576 atoms): 65 to 72 s each on one H100.", "HSE06 single point of carriers that the clean core traps, in the dipole's cell, with a search for lower electronic states, in our DFT code (576 atoms): 144 s on one H100.", "dielectric-dependent r²SCAN hybrid single point of the defect in the dipole's cell, with a search for lower electronic states, in our DFT code (576 atoms): 175 s on one H100.", "dielectric-dependent r²SCAN hybrid single point of the host alone in the dipole's cell, with a search for lower electronic states, in our DFT code (576 atoms): 178 s on one H100.", "r²SCAN relaxation of the host alone in the perfect supercell, with a search for lower electronic states, in our DFT code (576 atoms): 57 s on one H100.", "r²SCAN relaxation of the defect in the perfect supercell, with a search for lower electronic states, in our DFT code, 5 runs (576 atoms): 59 to 178 s each on one H100.", "HSE06 single point of the defect in the perfect supercell, with a search for lower electronic states, in our DFT code (576 atoms): 149 s on one H100.", "HSE06 single point of the host alone in the perfect supercell, with a search for lower electronic states, in our DFT code (576 atoms): 136 s on one H100.", "dielectric-dependent r²SCAN hybrid single point of the defect in the perfect supercell, with a search for lower electronic states, in our DFT code (576 atoms): 172 s on one H100.", "dielectric-dependent r²SCAN hybrid single point of the host alone in the perfect supercell, with a search for lower electronic states, in our DFT code (576 atoms): 161 s on one H100."]}